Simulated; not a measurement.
{"formula": "Y2Sc2C3", "space_group": "C2/m", "property": "optical response and colour of a metal", "method": {"name": "r²SCAN", "program": "dft", "known_error": "In our tests on 21 metals, its reflectance near 633 nm missed the measured one by 4 percentage points in the median, but by 19 to 28 in copper, TiN and AuAl₂, and in an earlier test by 38 in VN."}, "notes": ["The spectrum is that of independent particles, without local fields or spin–orbit coupling. The free electrons' damping isn't calculated, but taken as 0.1 eV. The transitions between bands are smeared by 0.1 eV, and their lifetimes, which would smooth peaks and dips, are left out.", "A reflectance is a flat surface's at normal incidence, and the colour is that of its mirror reflection in daylight. They and ε are means over polarisations. The film is free-standing and has that mean ε, and the sunlight is AM1.5G. The sphere is far smaller than the wavelength, and a value for a range is a mean over photon energy."], "caution": "Some of these results are doubtful; see the notes after them.", "structure": {"cell": {"a": 11.91, "b": 3.586, "c": 6.09, "beta": 108.01}, "sites": [["Y", "4i", 0.3822, 0, 0.1267], ["Sc", "4i", 0.1608, 0, 0.3347], ["C", "2a", 0, 0, 0], ["C", "4i", 0.2357, 0, 0.7295]], "relaxed_in": "r²SCAN", "starting_structure": "a calculated one from the Alexandria database"}, "values": {"unscreened_plasma_energy_of_free_electrons_eV": null, "polarisation_of_plasmon_and_onset": "none, as they are those of the mean ε", "lowest_plasmon_eV": null, "interband_onset_eV": null, "reflectance_percent": {"450 nm": 35, "550 nm": 36, "633 nm": 39, "650 nm": 39}, "permittivity_at_633_nm": {"ε1": 6.4, "ε2": 11}, "interband_ε2": {"0.5 eV": 4.0, "0.75 eV": 6.0, "1 eV": 16, "1.25 eV": 14, "1.5 eV": 11, "2 eV": 11, "3 eV": 7.5, "5 eV": 5.3}, "colour_CIELAB": {"L*": 67, "a*": 0, "b*": 2, "C*": 2}, "sunlight_absorbed_by_an_opaque_piece_percent": 61, "daylight_through_a_10_nm_film_percent": 40, "width_of_hyperbolic_range_eV": 0.0, "absorption_of_a_small_sphere_in_water_um2_per_um3": {"400 to 700 nm": 16, "700 to 1350 nm": 5.5}, "mean_interband_ε2_from_800_to_2500_nm": 11}, "ground_state": {"method": "r²SCAN", "program": "dft", "energy_above_hull_meV_per_atom": 64, "magnetic_order": "none"}, "notes_on_the_results": {"notes": ["In this method it is a semimetal, whose few free carriers depend on how the Fermi level is smeared. Their plasma energy comes out about 1.0 eV (1.3 along b, 1.0 at 36° from c and 0.7 at 18° from a), which is too rough to count as a value, and the plasmon gets none either.", "Up to 8 eV, the mean ε₂ of the transitions between bands has local peaks of 16 at 1.1 eV and 6.4 at 6.8 eV. It is already over 1 at 0.3 eV, the lowest energy that is looked at, so no onset is given.", "At 633 nm, depending on the polarisation, the reflectance runs from 33 to 42%, a contrast of 9 points.", "Between 0.5 and 5 eV, a small sphere of it in water absorbs with its most prominent peak at 4.20 eV, where its cross-section for each volume is 50 μm² per μm³ and ε is −0.02 + 4.7i for the polarisation that absorbs most. The sphere's plasmon needs ε₁ near −3.5 and a small ε₂.", "From 6.89 eV to 7.92 eV, ε₁ is negative for one polarisation and positive for another, and that is the widest of several such stretches. But to count as hyperbolic it has to be larger in size than ε₂ in both, and no such range is 0.05 eV wide. Within that stretch it comes nearest at 7.36 eV, where ε is −1.6 + 5.5i nearly perpendicular to the ab plane and 1.3 + 6.0i along b."]}, "run_times": {"this_property": ["r²SCAN single point with independent-particle optics (7 atoms, 525 k-points, 86 bands, k·p interpolation between the k-points): 66 s on 4 vCPUs (AMD EPYC)."]}}